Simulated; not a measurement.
{"formula": "Ga4As3P", "space_group": "P-43m", "property": "phonon-limited carrier mobility", "of": {"carriers": "holes"}, "method": {"name": "Iterated Boltzmann equation with all phonons and electron–phonon matrix elements in PBEsol at the structure given, dipoles and quadrupoles included, on bands that our own script fitted to HSE06's, with spin–orbit coupling in the bands but not in the permittivities", "program": "ABINIT 10.8.3, and our DFT code for HSE06's bands", "known_error": "It leaves out defects, dopants and two-phonon scattering, and in our tests on ten mobilities it gave 0.7 to 3.2 times the measured value, and typically 1.7 times."}, "notes": ["The mobility is the ordered model's. Order can split the bands' edges, and scattering by disorder is left out, so the disordered alloy's may be several times lower.", "The remaining notes are on the crystal's structure and ground state.", "The gap in r²SCAN is typically 20 to 30% too narrow, by our tests."], "values": {"drift_mobility_300K_cm2_per_V_s": 410, "weighted_mobility_300K_cm2_per_V_s": 200, "diffusion_coefficient_300K_cm2_per_s": 11, "momentum_relaxation_time_300K_fs": 94, "acoustic_branches_share_of_resistance_to_nearest_5_percent": 25, "conductivity_mass_300K_in_electron_masses": 0.41, "density_of_states_mass_of_all_valleys_300K_in_electron_masses": 0.63, "effective_density_of_states_300K_1e19_per_cm3": 1.3, "modelled_seebeck_coefficient_at_1e18_per_cm3_300K_microvolt_per_K": 380, "modelled_highest_power_factor_300K_microwatt_per_cm_K2": 22, "electronic_permittivity": 10.6, "static_permittivity": 12.6, "highest_phonon_energy_meV": 43}, "structure": {"cell": {"a": 5.611}, "sites": [["Ga", "4e", 0.2457, 0.2457, 0.2457], ["As", "3c", 0, 0.5, 0.5], ["P", "1a", 0, 0, 0]], "relaxed_in": "r²SCAN", "starting_structure": "an ordered model of a disordered alloy, made by putting other elements into a structure from the Materials Project or the Crystallography Open Database and relaxing it with the learned potential PET-OMat"}, "ground_state": {"method": "r²SCAN", "program": "our DFT code", "energy_above_hull_meV_per_atom": 5, "magnetic_order": "none"}, "notes_on_the_results": {"notes": ["The holes lie in one valley at Γ. The band nearest the gap holds 94% of the holes, and the next bands hold the rest.", "The permittivities are PBEsol's, with its gap widened by 0.97 eV, as much as HSE06 widens it between PBEsol's edges. 1/ε∞ − 1/ε₀, together with the polar phonons' energy, sets how strongly those of long wavelength scatter. At shorter wavelengths the scattering keeps more of PBEsol's own screening.", "The Seebeck coefficient and the power factor are from a model with these carriers alone, in which the conductivity is a power of the energy, fitted to the Boltzmann equation's solution. The power factor is the highest within the doping that the model covers, at about 10¹⁹ per cm³. The model leaves out scattering by dopants, screening by their carriers, and phonon drag. In our tests on 19 samples of seven crystals, within the doping that it covers, the model gave 0.3 to 1.4 times the measured Seebeck coefficients, and typically 0.8 times. It gave 1.2 to 6 times four measured power factors. With a third as many wavevectors the power factor is 19% higher. On that mesh the mobility changes the other way, so the difference comes from the model's fitted exponent or the density-of-states mass.", "With PBEsol's own bands (conductivity mass 0.45 mₑ) and electronic permittivity (13.4), the mobility would be about 1.1 times as high. With a third as many wavevectors for the carriers, the mobility is 5% lower."]}, "run_times": {"this_property": ["ABINIT, PBEsol search for band valleys with its ground state (8 atoms, bands with spin–orbit coupling): 21 min on 32 vCPUs (AMD EPYC).", "ABINIT, PBEsol DFPT electron–phonon coupling with its ground state and iterative Boltzmann mobilities (8 atoms, 3×3×3 q-mesh, k-meshes up to 46×46×46 near the band edge, bands with spin–orbit coupling): 5.2 h on 60 vCPUs (Intel Xeon)."]}}